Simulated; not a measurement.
{"formula": "Ca2Sn", "space_group": "Pnma", "property": "point defect", "of": {"defect": "B on Sn's site"}, "method": {"name": "HSE06 supercell at one k-point, with the atoms held where r²SCAN left them after a search in PBEsol, and corrected for its size", "program": "VASP 6.6.1, with our DFT code for the band gap and the permittivities, our DFT code for the step to the valence-band top, and pydefect 0.10.1 for the correction", "known_error": "Only two deep acceptors' levels were checked, which were 0.06 and 0.13 eV deeper than measured. Any check of this hybrid's levels against measurement, here or in the notes, used r²SCAN's step from the supercell's highest filled level to the valence-band top. None was repeated with the hybrid's own step, which is used here. That step is calculated in our DFT code, and is taken to be the same in VASP."}, "notes": ["Charges from +1 to −1 were calculated, in a supercell of 48 atoms whose images lie 12.4 Å apart. There, at one mean-value k-point, away from Γ, VASP relaxed eight defect structures with PBEsol, and then, with r²SCAN, the best at each charge that the defect held. A relaxation stops, often at its first step in the second functional, once it is predicted to gain under 4 meV more in the first or 8 meV in the second, and that gain is counted. One that runs out of steps may have up to 50 meV left. The size correction (after Kumagai and Oba) uses a static permittivity of 22 to 26 by axis, from our DFT code's perturbation theory with r²SCAN. That functional gives this crystal a direct gap of only 0.31 eV, so the permittivity is a rough one, from a coarse k-mesh that avoids the points of high symmetry.", "Only the nearest neighbours are listed, so longer bonds may be left out."], "caution": "Some of these results are doubtful; see the notes after them.", "structure": {"cell": {"a": 7.926, "b": 5.067, "c": 9.532}, "sites": [["Ca", "4c", 0.0216, 0.25, 0.1839], ["Ca", "4c", 0.1574, 0.25, 0.5715], ["Sn", "4c", 0.2508, 0.25, 0.8921]], "relaxed_in": "r²SCAN", "starting_structure": "a calculated one from the Materials Project"}, "values": {"host_band_gap_eV": 0.39, "stable_charges": [0, -1], "transition_levels": [{"charges": "0/-1", "above_valence_band_eV": null, "below_conduction_band_eV": null}]}, "ground_state": {"method": "r²SCAN", "program": "our DFT code", "energy_above_hull_meV_per_atom": 0, "magnetic_order": "none"}, "notes_on_the_results": {"notes": ["VASP then ran HSE06 on two of the defect's structures and on the perfect cell, with the atoms held. Those are the states that were stable in r²SCAN or might become so, and the hybrid hasn't tested any other charge. The valence-band top is the perfect cell's highest level, moved by HSE06's own step from its k-point to the true top, and the gap of 0.4 eV is HSE06's by our DFT code. These values leave out spin–orbit coupling, which hardly changes the ground state's gap. The step from the perfect cell's highest filled level to the valence-band top is 0.22 eV, by two HSE06 runs in our DFT code on r²SCAN's structures: the perfect supercell at its one k-point, and the crystal's own cell on a k-mesh. Having only one k-point shifts that level, usually downwards through the exact exchange, and counting the step from it cancels that error.", "A carrier that is widely spread in r²SCAN isn't shown to be localised in the hybrid. In so small a cell its exchange with itself and the size correction then make its level too deep, so that isn't settled. In our tests such acceptors came out 0.15 to 0.35 eV deeper than measured.", "As the Fermi level rises through the gap, the defect's charge goes from 0 to −1. (0/−1) isn't settled, and came out 0.14 eV above the valence-band top and 0.26 eV below the conduction-band bottom. No positive state was found to be stable in the gap.", "Counting from the valence-band top, the study from r²SCAN's energies, in the same gap, has (0/−1) at 0.12 eV.", "At a charge of −1, it has 7 Ca at 2.77 to 3.31 Å, where Sn had 9 Ca at 3.14 to 3.69 Å (of which 2 Ca are now 3.97 to 4.07 Å away). At a charge of 0, with one unpaired electron and 40% of the atoms' spin on one B, it has 7 Ca at 2.83 to 3.32 Å, where Sn had 9 Ca at 3.14 to 3.69 Å (of which 2 Ca are now 4.03 to 4.08 Å away).", "The remaining notes are on the crystal's structure and ground state.", "In r²SCAN, a gap as narrow as this crystal's is often half the real one, or less."]}, "run_times": {"this_property": ["Our DFT code, r²SCAN single point (12 atoms, 45 k-points): 11 s on 4 vCPUs (AMD EPYC).", "Our DFT code, HSE06 single point with band energies (12 atoms, 54 k-points, bands at 3 k-points): 4.5 min on 16 vCPUs (AMD EPYC).", "Our DFT code, r²SCAN single point with band energies (12 atoms, 54 k-points, bands at 4 k-points): 12 s on 4 vCPUs (AMD EPYC).", "Our DFT code, r²SCAN DFPT permittivity and Born charges with their ground state (12 atoms, 45 k-points): 3.5 min on 16 vCPUs (AMD EPYC).", "Our DFT code, r²SCAN DFPT Γ-point phonons with their ground state (12 atoms, 45 k-points): 17 min on 16 vCPUs (AMD EPYC).", "pydefect, finite-size charge corrections, 8 runs: 2 to 3 s each on 4 vCPUs (AMD EPYC), summing to 17 s.", "Our DFT code, HSE06 single point of the perfect supercell for the step to the valence-band top (48 atoms, 1 k-point): 26 s on 16 vCPUs (Intel Xeon).", "Our DFT code, HSE06 single point with band edges for the step to the valence-band top (12 atoms, 60 k-points): 20 s on 16 vCPUs (Intel Xeon).", "Its runs, timed or not, include those on the perfect crystal, and the semilocal search for the defect's structures."]}}